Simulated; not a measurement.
{"formula": "ZnCo3O7", "space_group": "R-3", "property": "magnetic ground state among collinear orders", "method": {"name": "r²SCAN+U (U = 2.3 eV on Co)", "program": "dft", "known_error": "On oxides and halides with a U in our tests, it told rightly whether a magnet has a net moment or is an antiferromagnet in 158 of 184, missed measured ordered moments by 0.3 μB on average, and gave an order to 10 of 11 that really have none. Its competing phases and elements may have used one too. Put on one zero, their energies agreed within 0.13 meV per atom in nine of ten, but about one magnetic run in fifty ended in another state."}, "notes": ["The moments are spins alone, and a site's is that within a sphere whose radius is about 0.4 of its atom's shortest bond.", "A label such as O2 counts that element's sites, in the structure's order.", "In our tests on oxides, the gap in r²SCAN with a U missed measured ones by 0.5 eV on average, and was about as often too wide as too narrow."], "caution": "Some of these results are doubtful; see the notes after them.", "values": {"magnetic_order": "antiferromagnetic", "kind_of_order_is_decided_in_this_method": true, "net_moment_μB_per_formula_unit": 0.0, "site_moments_μB": {"Co": [0.93, -0.93, 0.9, -0.9], "O2": [0.11, -0.11, 0.03, -0.03], "O3": [0.08, -0.08, 0.0]}, "list_of_orders": [{"order": "spins opposed in 2/3 of the Co–Co pairs at 2.78 Å, 2/3 at 4.82 Å, 2/3 at 4.86 Å, 2/3 at 4.91 Å and 2/3 at 4.95 Å", "energy_meV_per_magnetic_atom": -11.1}, {"order": "spins opposed in 2/3 of the Co–Co pairs at 2.78 Å, 2/3 at 4.82 Å, none at 4.86 Å, 2/3 at 4.91 Å and none at 4.95 Å", "energy_meV_per_magnetic_atom": -11.0}, {"order": "the ground state's order (spins opposed in 5/9 of the Co–Co pairs at 2.78 Å, 2/3 at 4.82 Å, 1/3 at 4.86 Å, 5/9 at 4.91 Å and 2/3 at 4.95 Å)", "energy_meV_per_magnetic_atom": -11.0}, {"order": "spins opposed in 5/9 of the Co–Co pairs at 2.78 Å, 2/3 at 4.82 Å, 1/3 at 4.86 Å, 7/9 at 4.91 Å and 1/3 at 4.95 Å", "energy_meV_per_magnetic_atom": -10.9}, {"order": "spins opposed in all of the Co–Co pairs at 2.78 Å, none at 4.82 Å, all at 4.86 Å, all at 4.91 Å and none at 4.95 Å", "energy_meV_per_magnetic_atom": -8.4}, {"order": "parallel spins", "energy_meV_per_magnetic_atom": 0}]}, "structure": {"cell": {"a": 7.416, "c": 14.065}, "sites": [["Zn", "6c", 0, 0, 0.1285], ["Co", "18f", 0.0469, 0.242, 0.664], ["O", "6c", 0, 0, 0.2673], ["O", "18f", 0.0493, 0.2398, 0.4009], ["O", "18f", 0.0554, 0.2615, 0.9288]], "relaxed_in": "r²SCAN+U (U = 2.3 eV on Co)", "starting_structure": "a guess, made by putting other elements into another crystal's structure, and relaxing or resizing it with learned potentials"}, "ground_state": {"method": "r²SCAN+U", "program": "dft", "energy_above_hull_meV_per_atom": 168}, "notes_on_the_results": {"notes": ["By their coarse meshes of k-points, the list's energies can be several meV off.", "Spins are opposed in 5/9 of the Co–Co pairs at 2.78 Å and in 2/3 at 2.85 Å.", "This is the lowest state found from 21 collinear starts. The list's distances and energies, per Co, are from rougher runs with fewer k-points, on the structure relaxed from parallel spins. With the two compared states relaxed and with the full k-points, this state lies 11.4 meV per Co below parallel spins. The order that is lowest in the list has no final run to set against this one, so the pattern of the opposed spins is in doubt. The list leaves out further states, from −9.6 up.", "In its magnetic order, a distortion strains the crystal by up to 0.3% and shifts atoms by up to 0.02 Å, which is averaged out in the structure that is given.", "The electrons with a U may settle in several states, and this is the lowest that a search found in this cell."]}}